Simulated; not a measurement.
{"formula": "RbV2Br6", "space_group": "C2/m", "property": "plasma frequency and Fermi velocity", "method": {"name": "r²SCAN+U+rVV10 (U = 1 eV on V)", "program": "The DFT code and BoltzTraP2 26.3.1", "known_error": "In our tests on 28 metals, its plasma frequencies missed the measured ones by 13% in the median and were mostly too high, most of all in the magnets Fe and FeSn, at 1.7 and 2.6 times the measured."}, "notes": ["BoltzTraP2 interpolated the bands from 530 irreducible k-points. The sums over the Fermi surface are at 300 K, without spin–orbit coupling. The plasma frequency is Drude's, unscreened. All electrons are taken to have one mean free path λ, which isn't calculated. Correlations that make electrons heavier are left out.", "These figures depend on the U, and this method can leave a real Mott insulator metallic.", "These are the figures of the magnetic order that is given, and can change much with that order.", "The remaining notes are on the crystal's structure and ground state.", "r²SCAN+U+rVV10 can choose the wrong magnetic order, or give one to a crystal that really has none.", "With a U, an order of the d orbitals can distort a crystal far more than it really does."], "caution": "Some of these results are doubtful; see the notes after them.", "structure": {"cell": {"a": 6.68, "b": 11.587, "c": 7.568, "beta": 90.44}, "sites": [["Rb", "2a", 0, 0, 0], ["V", "4h", 0, 0.3329, 0.5], ["Br", "4i", 0.373, 0, 0.3018], ["Br", "8j", 0.183, 0.1827, 0.6947]], "relaxed_in": "r²SCAN+U+rVV10 (U = 1 eV on V)", "starting_structure": "a calculated one from the Alexandria database"}, "values": {"plasma_frequency_eV": 0.37, "rms_fermi_velocity_1e5_m_per_s": 0.75, "resistivity_times_mean_free_path_1e-16_ohm_m2": 310, "lowest_plasma_frequency_eV": 0.09, "highest_plasma_frequency_eV": 0.53, "resistivity_times_mean_free_path_along_best_axis_1e-16_ohm_m2": 150, "resistivity_times_mean_free_path_along_worst_axis_1e-16_ohm_m2": null, "spin_polarisation_of_current_percent": 100}, "ground_state": {"method": "r²SCAN+U+rVV10", "program": "dft", "energy_above_hull_meV_per_atom": 43, "magnetic_order": "ferromagnetic", "kind_of_order_is_decided_in_this_method": false}, "notes_on_the_results": {"notes": ["The plasma frequency is 0.53 eV along b, 0.33 along a and 0.09 along c, with a root mean square of 0.37.", "The resistivity times λ is 150 × 10⁻¹⁶ Ω m² along b, 377 normal to the bc plane and 2700 along c, with a harmonic mean of 310. A product of over 999 isn't given as a value, since it is only rough, and the k-mesh's noise can make it far too low.", "The mean plasma frequency is 0.37 eV for the majority spin and 0.00 eV for the minority spin, which add in squares. In these sums the two spins have 0.30 and 0.00 states per eV and atom. With one relaxation time, the current's spin polarisation is 100%, in favour of the majority spin.", "A plasma frequency under 0.2 eV may be mostly the k-mesh's noise.", "The remaining notes are on the crystal's structure and ground state.", "The crystal's structure is within 0.1 Å of space group P-31m.", "The crystal's relaxation began in space group P-31m with 9 atoms in the primitive cell, and didn't keep that symmetry.", "The magnetic order is undecided, since the lowest states are too close to rank with confidence.", "The crystal comes out as a metal with its U, which suits insulators: a U favours moments, and an order of charges or orbitals that would open a gap can be missed."]}, "run_times": {"this_property": ["r²SCAN+U+rVV10 single point with band energies, 5 runs (9 atoms, 360 k-points, spin-polarised): from 32 s (bands at 78 k-points) to 79 s (bands at 320 k-points) on 16 vCPUs (Intel Xeon), summing to 4.7 min.", "BoltzTraP2, band interpolation and Boltzmann transport, 3 runs (9 atoms, 3 bands): from 2 s (78 irreducible k-points) to 3 s (530 irreducible k-points) on 4 vCPUs (AMD EPYC), summing to 8 s.", "Together these used 75 vCPU-minutes."]}}